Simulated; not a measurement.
{"material": "amorphous SiO₂/largely crystalline HfO₂ with an oxide layer of 75% La and 25% Rb", "family": "dipole layers between amorphous silica and largely crystalline hafnia", "design": {"dopant": "Rb", "codopant": "La", "share": 75}, "added_cations_1e14_per_cm2": {"La": 5.44, "Rb": 1.81}, "method": "Learned potentials made this structure. NEP89 quenched the two films, and PET-MAD relaxed them, and then, with every mass set to 25 u, melted the middle of the stack at 5000 K, held it at 3200 K for 4.5 ps, cooled it to 1400 K in 9 ps and then to 100 K, and relaxed it. r²SCAN at 500 eV (PAW, Γ point, dipole correction) then relaxed it for up to 12 steps, towards 0.12 eV/Å. Atoms tagged 0 stayed where the potentials put them, and those tagged 2 moved as one body. The undoped stacks' and crystalline oxides' values were calculated beforehand in the DFT code, with the same PAW files. A threshold shift is the vacuum step of a blank, which is the same stack with a layer of HfO₂, less this stack's.", "check_against_measurements": "This method missed its check: for six elements, differences between mean shifts were 0.32 V off, where 0.25 was allowed and predicting no change gives 0.44. That supports a large change's direction, and not its size. The other quantities are unchecked. No measured shift was compared for Rb.", "limits": "There is no silicon channel, gate metal or fixed charge, and the layer was put at the interface by hand. The potentials have no explicit long-range electrostatics. PET-MAD's energies favour large dipoles more than r²SCAN's do, so it probably exaggerates differences between layers. The slab's free faces can set its gap. The melt's height is fixed by an assumed volume for each oxide, which the added thickness mostly repeats.", "note": "This is one small glass. Its step scatters from glass to glass by 0.6 to 1.2 V, depending on the layer, so only the mean of many is a prediction. A state's shares are as the DFT code divides it among the atoms, and another division would give other shares.", "zero_of_the_shifts": "The blank only adds HfO₂ to HfO₂, which should shift nothing, yet its vacuum step lies 0.26 ± 0.05 V from that of the stack with no layer, for an unknown cause. So the zero of these shifts is unsure by about that much, and those from the blank were mostly more negative than the measured ones.", "threshold_shift_of_all_cells_V": {"mean": -1.153, "standard_error": 0.085, "cells": 126, "mean_from_the_stack_with_no_layer": -0.885}, "r2SCAN": {"vacuum_step_hafnia_less_silica_eV": 0.35, "slab_gap_eV": 3.692, "highest_filled_state_shares": {"O": 0.94, "Si": 0.0, "Hf": 0.05, "Rb": 0.0, "La": 0.01}, "lowest_empty_state_shares": {"O": 0.69, "Si": 0.27, "Hf": 0.0, "Rb": 0.03, "La": 0.01}, "threshold_shift_V": -2.179, "largest_force_left_eV_per_angstrom": 0.349, "dopants": {"La": {"effective_coordination_number": 5.88, "oxygen_bond_angstrom": 2.448, "share_of_its_oxygens_on_Si": 0.41, "share_of_its_oxygens_on_Hf": 0.67}, "Rb": {"effective_coordination_number": 8.39, "oxygen_bond_angstrom": 2.976, "share_of_its_oxygens_on_Si": 0.74, "share_of_its_oxygens_on_Hf": 0.26}}, "Si_O_Si_bridges": 43, "oxygens_on_one_Si": 10, "O_O_bonds": 0}, "structure_from_the_learned_potentials": {"cell_angstrom": [10.5, 10.5, 29.0], "elements": "O O Si O O Si O O O O Si Si O Si O O Si Si Si O Si O O O Si Si O O O O Si Si O O O O Si O O O O O Si O Si Si O Si O O O O Si O O O O O O O O Si O Si Si Si O O Si O O O O O Hf O O O O O O Hf Hf Hf Hf O Hf Hf O O O O O O O Hf O Hf O O O O O O Hf O Hf Hf O O Hf O Hf O O O O O Hf Hf Hf O O Hf O O O Hf O O O Hf Hf O O Hf O O O O Hf Hf O O O Rb O O La Rb La O La O La O O La O La O O", "tags": "100111001101111001110010100101000110100000010100001100010110011111110101211221212111122111112222212112211222112221221111111122221112212212112222111111111111111111", "positions_angstrom": [[1.945, 5.748, 11.542], [4.109, 6.675, 7.254], [1.584, 4.051, 7.777], [9.55, 9.623, 12.133], [7.286, 5.48, 10.835], [0.859, 4.928, 10.66], [2.352, 7.379, 5.501], [8.678, 5.124, 7.394], [3.673, 1.939, 10.103], [8.96, 3.157, 9.474], [1.629, 8.667, 6.221], [8.719, 6.132, 11.276], [2.582, 7.961, 10.367], [1.647, 8.883, 9.418], [5.199, 1.388, 12.254], [1.655, 8.47, 7.847], [7.398, 9.168, 8.31], [3.19, 6.739, 11.281], [0.049, 0.417, 12.455], [2.642, 2.801, 14.818], [3.836, 0.393, 6.079], [2.869, 3.189, 7.309], [4.305, 0.263, 14.935], [0.127, 3.354, 7.613], [3.805, 3.586, 13.997], [7.943, 5.652, 6.03], [7.91, 9.407, 5.21], [0.095, 8.882, 9.868], [6.96, 10.434, 7.39], [4.567, 10.0, 10.196], [5.672, 6.67, 7.674], [6.789, 10.482, 5.769], [5.194, 10.15, 5.529], [2.136, 10.43, 9.404], [3.646, 7.376, 12.735], [5.534, 3.272, 6.435], [9.187, 9.034, 10.672], [0.074, 8.82, 5.733], [6.182, 8.06, 8.369], [6.534, 6.389, 6.342], [7.602, 4.289, 5.158], [2.514, 9.981, 5.827], [3.943, 3.288, 6.08], [8.277, 3.042, 12.096], [9.007, 8.393, 5.936], [4.471, 6.511, 13.962], [3.984, 0.674, 7.684], [2.973, 6.073, 6.248], [8.116, 2.613, 7.061], [3.692, 1.853, 5.325], [0.296, 3.656, 11.442], [1.676, 4.445, 9.34], [9.042, 3.619, 7.909], [3.614, 4.779, 5.426], [7.008, 1.477, 5.125], [4.528, 6.089, 10.662], [8.846, 6.849, 5.383], [3.636, 3.422, 12.39], [10.021, 5.802, 10.3], [8.65, 8.45, 7.534], [5.913, 5.393, 8.642], [3.705, 0.498, 9.315], [10.098, 1.298, 11.116], [9.435, 2.807, 11.068], [4.568, 2.554, 11.344], [5.822, 5.164, 10.254], [8.408, 7.686, 10.965], [5.55, 3.627, 10.626], [7.038, 2.917, 5.895], [8.104, 9.773, 9.653], [1.665, 5.462, 6.999], [9.184, 7.903, 18.092], [0.375, 6.019, 23.869], [5.8, 5.888, 13.368], [2.412, 4.468, 19.686], [8.015, 7.76, 21.86], [5.295, 0.765, 22.055], [10.158, 5.903, 15.962], [8.06, 2.508, 23.815], [7.458, 10.423, 15.408], [0.37, 2.519, 23.874], [4.97, 2.686, 18.533], [2.723, 7.67, 19.745], [8.843, 5.922, 17.344], [6.031, 1.34, 15.24], [0.368, 9.522, 23.875], [6.768, 4.259, 23.442], [7.847, 7.944, 19.679], [5.898, 1.495, 17.175], [3.866, 9.585, 20.179], [0.178, 2.411, 16.348], [6.126, 4.406, 18.627], [8.016, 4.257, 21.857], [8.06, 9.505, 23.82], [5.295, 4.264, 22.052], [1.518, 7.77, 23.446], [0.045, 0.767, 22.058], [10.323, 9.649, 18.234], [2.765, 7.776, 21.859], [3.92, 2.44, 20.22], [6.683, 9.726, 19.585], [8.015, 0.756, 21.862], [5.295, 7.768, 22.054], [9.166, 2.501, 20.199], [2.499, 0.749, 19.733], [0.043, 7.769, 22.059], [4.18, 2.515, 22.341], [6.766, 7.76, 23.445], [6.583, 2.261, 19.82], [7.828, 2.477, 15.215], [1.516, 0.769, 23.449], [8.065, 6.004, 23.815], [9.431, 2.514, 22.344], [8.961, 0.816, 18.024], [5.619, 2.513, 23.869], [2.811, 9.521, 23.82], [8.851, 4.008, 18.108], [1.409, 9.252, 19.398], [7.71, 4.066, 19.756], [9.146, 1.046, 15.654], [10.468, 2.622, 18.485], [1.049, 0.87, 18.25], [4.595, 7.406, 15.268], [7.884, 0.768, 19.779], [2.766, 4.268, 21.856], [2.816, 6.02, 23.81], [2.813, 2.523, 23.818], [9.433, 6.014, 22.343], [1.409, 6.196, 19.746], [7.344, 5.777, 16.168], [3.584, 4.094, 17.945], [9.429, 9.516, 22.346], [6.764, 0.76, 23.446], [9.212, 9.583, 20.158], [5.622, 6.013, 23.866], [4.183, 6.016, 22.338], [8.46, 5.992, 19.932], [0.045, 4.264, 22.058], [1.409, 2.608, 19.976], [0.994, 4.286, 18.127], [1.52, 4.267, 23.444], [4.178, 9.517, 22.344], [5.618, 9.513, 23.873], [2.766, 0.774, 21.863], [0.064, 9.952, 16.259], [8.363, 8.046, 14.358], [3.471, 5.188, 14.388], [9.023, 5.858, 12.803], [2.111, 0.803, 15.926], [10.2, 0.64, 8.068], [5.113, 9.511, 17.899], [3.602, 0.947, 18.058], [7.525, 4.39, 13.851], [5.271, 3.202, 14.569], [5.111, 6.017, 17.204], [6.474, 7.458, 18.367], [3.928, 5.968, 20.224], [1.383, 4.529, 15.945], [1.62, 0.039, 12.561], [3.867, 10.046, 12.474], [10.082, 0.986, 13.895], [3.624, 7.78, 17.968]]}, "structure_after_r2SCAN": {"cell_angstrom": [10.5, 10.5, 29.0], "elements": "O O Si O O Si O O O O Si Si O Si O O Si Si Si O Si O O O Si Si O O O O Si Si O O O O Si O O O O O Si O Si Si O Si O O O O Si O O O O O O O O Si O Si Si Si O O Si O O O O O Hf O O O O O O Hf Hf Hf Hf O Hf Hf O O O O O O O Hf O Hf O O O O O O Hf O Hf Hf O O Hf O Hf O O O O O Hf Hf Hf O O Hf O O O Hf O O O Hf Hf O O Hf O O O O Hf Hf O O O Rb O O La Rb La O La O La O O La O La O O", "tags": "100111001101111001110010100101000110100000010100001100010110011111110101211221212111122111112222212112211222112221221111111122221112212212112222111111111111111111", "positions_angstrom": [[1.81, 5.789, 11.474], [4.109, 6.675, 7.254], [1.584, 4.051, 7.777], [9.394, 9.549, 12.061], [7.2, 5.466, 10.831], [0.787, 4.879, 10.609], [2.352, 7.379, 5.501], [8.678, 5.124, 7.394], [3.637, 1.896, 10.148], [8.913, 3.152, 9.449], [1.629, 8.667, 6.221], [8.666, 6.117, 11.117], [2.554, 7.946, 10.258], [1.619, 8.912, 9.389], [5.033, 1.516, 12.427], [1.655, 8.47, 7.847], [7.398, 9.168, 8.31], [3.093, 6.708, 11.161], [-0.156, 0.379, 12.335], [2.192, 2.967, 14.418], [3.836, 0.393, 6.079], [2.869, 3.189, 7.309], [3.796, 0.188, 14.59], [0.127, 3.354, 7.613], [3.459, 3.787, 13.841], [7.943, 5.652, 6.03], [7.91, 9.407, 5.21], [0.075, 8.937, 9.835], [6.96, 10.434, 7.39], [4.626, 10.006, 10.15], [5.672, 6.67, 7.674], [6.789, 10.482, 5.769], [5.194, 10.15, 5.529], [2.153, 10.438, 9.42], [3.528, 7.446, 12.556], [5.534, 3.272, 6.435], [9.126, 9.011, 10.575], [0.074, 8.82, 5.733], [6.182, 8.06, 8.369], [6.534, 6.389, 6.342], [7.602, 4.289, 5.158], [2.514, 9.981, 5.827], [3.943, 3.288, 6.08], [8.219, 3.109, 12.069], [9.007, 8.393, 5.936], [4.35, 6.641, 13.783], [3.984, 0.674, 7.684], [2.973, 6.073, 6.248], [8.116, 2.613, 7.061], [3.692, 1.853, 5.325], [0.257, 3.602, 11.405], [1.691, 4.406, 9.34], [9.042, 3.619, 7.909], [3.614, 4.779, 5.426], [7.008, 1.477, 5.125], [4.404, 6.007, 10.561], [8.846, 6.849, 5.383], [3.519, 3.618, 12.222], [9.947, 5.69, 10.141], [8.65, 8.45, 7.534], [5.913, 5.393, 8.642], [3.728, 0.492, 9.308], [9.961, 1.263, 10.997], [9.351, 2.802, 11.044], [4.479, 2.612, 11.361], [5.754, 5.128, 10.237], [8.359, 7.631, 10.626], [5.52, 3.578, 10.585], [7.038, 2.917, 5.895], [8.08, 9.847, 9.616], [1.665, 5.462, 6.999], [8.445, 7.811, 17.539], [-0.416, 5.945, 23.262], [5.629, 5.938, 13.179], [1.59, 4.479, 19.13], [7.224, 7.686, 21.254], [4.504, 0.69, 21.449], [9.418, 5.599, 15.377], [7.268, 2.434, 23.208], [6.91, 10.442, 14.74], [-0.421, 2.445, 23.267], [4.19, 2.532, 17.935], [2.033, 7.648, 19.12], [8.425, 5.724, 17.055], [5.526, 1.424, 14.698], [-0.423, 9.447, 23.269], [5.976, 4.185, 22.835], [7.058, 7.877, 19.078], [5.29, 1.367, 16.668], [3.11, 9.507, 19.584], [-0.364, 2.429, 15.897], [5.265, 4.26, 18.137], [7.224, 4.183, 21.25], [7.268, 9.431, 23.214], [4.503, 4.19, 21.445], [0.726, 7.696, 22.84], [-0.746, 0.693, 21.451], [9.605, 9.566, 17.732], [1.974, 7.702, 21.253], [3.164, 2.298, 19.619], [5.979, 9.686, 18.737], [7.224, 0.682, 21.255], [4.503, 7.694, 21.447], [8.394, 2.407, 19.638], [1.79, 0.651, 19.14], [-0.748, 7.695, 21.453], [3.388, 2.441, 21.734], [5.975, 7.686, 22.838], [5.784, 2.157, 19.269], [7.323, 2.479, 14.838], [0.724, 0.695, 22.843], [7.273, 5.93, 23.208], [8.639, 2.44, 21.737], [8.273, 0.779, 17.416], [4.827, 2.439, 23.262], [2.02, 9.447, 23.213], [7.996, 3.768, 17.562], [0.661, 9.165, 18.88], [6.891, 3.942, 19.188], [8.548, 0.989, 15.258], [9.724, 2.57, 17.962], [0.288, 0.784, 17.761], [4.527, 7.662, 14.985], [7.107, 0.703, 19.149], [1.975, 4.193, 21.249], [2.025, 5.945, 23.204], [2.022, 2.448, 23.211], [8.641, 5.939, 21.736], [0.643, 6.234, 19.203], [6.824, 5.736, 16.02], [2.687, 4.0, 17.38], [8.637, 9.442, 21.74], [5.973, 0.685, 22.84], [8.429, 9.534, 19.569], [4.831, 5.939, 23.259], [3.392, 5.942, 21.731], [7.742, 5.88, 19.295], [-0.747, 4.19, 21.451], [0.677, 2.604, 19.367], [-0.028, 4.444, 17.665], [0.729, 4.193, 22.838], [3.387, 9.443, 21.738], [4.826, 9.438, 23.266], [1.974, 0.699, 21.256], [-0.617, 9.827, 15.758], [8.044, 8.022, 14.267], [3.235, 5.411, 14.242], [9.03, 5.976, 12.636], [1.403, 0.82, 15.342], [10.184, 0.669, 8.078], [4.399, 9.383, 16.985], [2.856, 0.852, 17.412], [7.468, 4.595, 13.854], [4.814, 3.389, 14.598], [4.412, 5.881, 16.813], [5.54, 7.379, 18.009], [3.164, 5.889, 19.589], [0.857, 4.567, 15.562], [1.397, 0.001, 12.573], [3.656, 9.991, 12.38], [9.831, 1.061, 13.681], [2.776, 7.674, 17.265]]}, "run_times": ["melt and quench of 2 cells with the learned potential PET-MAD, 64 runs (162 atoms): 1,971 to 5,144 s each on 4 vCPUs (AMD EPYC, Intel Xeon).", "r²SCAN relaxation, 126 runs (162 atoms): 99 to 1,410 s each on 16 vCPUs (AMD EPYC, Intel Xeon).", "HSE06 single point, 4 runs (162 atoms): 381 to 1,614 s each on 16 vCPUs (AMD EPYC, Intel Xeon)."]}